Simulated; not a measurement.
{"formula": "LiZr2(AsO4)3", "space_group": "R-3c", "property": "refractive index and optical absorption", "method": {"name": "r²SCAN by independent particles, moved to HSE06's gap, without excitons, local fields, phonons or spin–orbit coupling", "program": "dft", "known_error": "In our tests on 54 crystals with direct gaps over 1.2 eV, it missed the refractive index measured below the gap by 3% on average, while Abbe numbers were about a quarter too high, and absorption near the edge was often only half the measured."}, "notes": ["The remaining notes are on the crystal's structure and ground state.", "A real form can lie above another if it is made at high pressure or temperature. DFT can also misrank two forms, as r²SCAN puts rutile above anatase, and hcp Co above bcc.", "The gap in r²SCAN is typically 20 to 30% too narrow, by our tests."], "caution": "The crystal's structure or ground state is in some doubt; see the notes after the results.", "structure": {"cell": {"a": 9.205, "c": 22.167}, "sites": [["Li", "6b", 0, 0, 0], ["Zr", "12c", 0, 0, 0.1404], ["As", "18e", 0.2947, 0, 0.25], ["O", "36f", 0.0038, 0.1902, 0.3113], ["O", "36f", 0.0186, 0.1809, 0.9229]], "relaxed_in": "r²SCAN", "starting_structure": "a calculated one from the Materials Project"}, "values": {"refractive_index_at_long_wavelengths": 1.71, "electronic_permittivity": 2.93, "refractive_index_at_589_nm": 1.74, "refractive_index_at_589_nm_by_polarisation": {"across c": 1.74, "along c": 1.73}, "birefringence_at_long_wavelengths": 0.0, "birefringence_at_589_nm": 0.0, "abbe_number": 45, "onset_of_direct_absorption_at_1_per_μm_eV": 6.46, "onset_above_band_gap_eV": 0.59, "onset_of_direct_absorption_at_10_per_μm_eV": 6.86, "direct_absorption_at_589_nm_per_μm": 0, "efficiency_of_an_ideal_solar_cell_0.5_μm_thick_by_direct_absorption_percent": 0.0}, "ground_state": {"method": "r²SCAN", "program": "dft", "energy_above_hull_meV_per_atom": 16, "magnetic_order": "none"}, "notes_on_the_results": {"notes": ["Every transition is moved up by 1.25 eV, which makes the least direct gap 5.87 eV, as in HSE06. That is also its band gap.", "The transition across r²SCAN's least direct gap, at Γ, is forbidden or nearly so: its Kane energy 2|p|²/m is under 0.01 eV. The first transition at that point whose mean Kane energy is 1 eV or more lies 1.02 eV higher.", "Direct absorption that is under 1 per μm, but can still matter in a thick piece, begins at the least direct gap of 5.87 eV.", "Some polarisation reaches 1 per μm at 6.41 eV, and at 6.57 eV all of them do, a spread of 0.16 eV. By axis, it is first reached at 6.41 eV across c and 6.57 eV along c.", "Up to 13 eV, the mean ε₂, smoothed by 0.1 eV, has peaks of 5.3 at 7.9 eV and 3.5 at 11.5 eV.", "The onsets share the error of HSE06's gap. In our tests on crystals other than halides to which it gave 4 to 6 eV, HSE06 missed 14 measured band gaps by 0.4 eV on average, nearly always too narrow, and 28 edges of absorption by as much, either way.", "The remaining notes are on the crystal's structure and ground state.", "The crystal lies 16 meV per atom above another structure of this formula, one from the Materials Project in space group P2_1/c."]}, "run_times": {"this_property": ["HSE06 single point (36 atoms, 2×2×2 k-mesh): 15 s on 16 vCPUs (AMD EPYC).", "r²SCAN single point with independent-particle optics (36 atoms, 3×3×3 k-mesh, 277 bands, k·p interpolation between the k-points): 88 s on 4 vCPUs (AMD EPYC).", "r²SCAN single point with independent-particle optics (36 atoms, 3×3×3 k-mesh, 1 k-point for the optics, 90 empty bands): 32 s on 4 vCPUs (AMD EPYC).", "Together these used 12 vCPU-minutes."]}}